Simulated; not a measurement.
{"formula": "MgNb2S4", "space_group": "Pnnm", "property": "large polarons", "method": {"name": "r²SCAN, by Fröhlich's model and Feynman's solution of it, from the band masses, the Born charges and the vibrations at Γ", "program": "dft", "known_error": "In our tests on six simple semiconductors and halides, the electrons' coupling lay within 20% of the value that follows from measurements in five (listed by Devreese, arXiv:cond-mat/0004497) and was half of it in CuCl (whose measured phonon we took from memory), and holes, edges of d or f bands and compounds of Pb, Bi or Po weren't tested."}, "notes": ["Masses are in electron masses, at the polar phonons' energy from each band edge, and α is the Fröhlich coupling. The model leaves out short-range forces, which can trap a carrier whatever its α.", "Here k is in the reciprocal vectors of the cell that is given."], "caution": "Some of these results are doubtful; see the notes after them.", "values": {"electron_frohlich_coupling": null, "electron_polaron_binding_meV": null, "electron_polaron_mass_m_e": null, "hole_frohlich_coupling": 0.212, "hole_polaron_binding_meV": 7.9, "hole_polaron_mass_m_e": 0.55, "mean_longitudinal_polar_phonon_meV": 37}, "structure": {"cell": {"a": 5.802, "b": 12.895, "c": 3.386}, "sites": [["Mg", "2a", 0, 0, 0], ["Nb", "4g", 0.0077, 0.2519, 0], ["S", "4g", 0.3273, 0.8714, 0], ["S", "4g", 0.3261, 0.6275, 0]], "relaxed_in": "r²SCAN", "starting_structure": "a guess, made by putting other elements into another crystal's structure, and relaxing or resizing it with learned potentials"}, "ground_state": {"method": "r²SCAN", "program": "dft", "energy_above_hull_meV_per_atom": 0, "magnetic_order": "none"}, "notes_on_the_results": {"notes": ["ε∞ is 11.86 and ε₀ is 13.9, and 1/ε∞ − 1/ε₀, as a mean over directions, is 0.0148. The longitudinal polar modes that screen most lie between 23 and 53 meV.", "Electrons, at a point near k = (0.5, 0, 0.15): the conductivity mass is 0.67, and α uses ⟨√m⟩² = 0.65, over 2 bands. Summed over the polar modes, α is 0.22, and with a mean phonon of 37 meV the length √(ħ/2mω) is 12.7 Å. The polaron is bound by 8.1 meV, and its mass is 0.71. With the band's anisotropy, the coupling is taken to add to the polaron's mass as α = 0.26 would in a round band. By direction and band, the masses run from about 0.35 to 1.5 or more, so one mass stands for them only roughly. None of these numbers for the electrons counts as a value, since in r²SCAN another valley at a point near k = (0, 0, 0.32), or a flat stretch of the band, lies within 0.05 eV of their edge, and the model leaves that out.", "Holes, at Γ: the conductivity mass is 0.53, and α uses ⟨√m⟩² = 0.54. Summed over the polar modes, α is 0.21, and with a mean phonon of 37 meV the length √(ħ/2mω) is 13.8 Å. The polaron is bound by 7.9 meV, and its mass is 0.55.", "With so narrow a calculated gap, ε∞ and a light band's mass can be far off, and the polarons' values with them.", "The remaining notes are on the crystal's structure and ground state.", "At its size, the gap in r²SCAN is typically 20 to 40% too narrow, by our tests, and can be under half the real one."]}, "run_times": {"this_property": ["r²SCAN DFPT Γ-point phonons, permittivity and Born charges with their ground state (14 atoms, 100 k-points, further k-points of its own for the field's response): 72 s on 16 vCPUs (Intel Xeon).", "r²SCAN single point with band energies, 2 runs (14 atoms, 100 k-points): 7 s (bands at 56 k-points) and 8 s (bands at 106 k-points) on 16 vCPUs (Intel Xeon).", "r²SCAN single point with band energies, 3 runs (14 atoms, 100 k-points): from 13 s (bands at 7 k-points) to 15 s (bands at 1 k-point) on 4 vCPUs (Intel Xeon), summing to 42 s.", "Together these used 26 vCPU-minutes."]}}